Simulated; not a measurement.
{"formula": "TiFeRhAl", "space_group": "F-43m", "property": "Seebeck coefficient against doping and temperature", "of": {"carriers": "holes"}, "method": {"name": "Boltzmann equation at a constant relaxation time, on r²SCAN's bands with spin–orbit coupling", "program": "The DFT code and BoltzTraP2 26.3.1", "known_error": "In our tests on 18 doped crystals with gaps under 1 eV in r²SCAN, it missed 76 measured coefficients by 24 μV/K in the median, and nine in ten by under 100."}, "notes": ["BoltzTraP2 interpolated the bands from 172 k-points that symmetry leaves distinct, and misses further points near the edges by about 2 meV.", "In an intermetallic compound of a transition metal, HSE06 can make the gap far too wide.", "The undoped values hang on the gap, and the coefficient above all on the assumption that electrons and holes have the same relaxation time. At 300 K they hold only for a perfect crystal, since a real one's defects can outnumber so few carriers.", "Each mass is that of one parabolic band with as many holes and the same conductivity or Seebeck coefficient. Those are of the holes alone, and count the undoped crystal's own among them.", "While one sign of carrier conducts, the coefficient depends on how the relaxation time changes with energy, and not on its length. The second set of values has scattering in proportion to the density of states, which in doped crystals missed measurements by more, nearly always falling short, and sometimes had the wrong sign.", "The highest power factor is sought among the dopings of 10¹⁷ to 10²¹ per cm³ that give the coefficient the carriers' own sign, and leave the Fermi level within 0.5 eV of the gap.", "Doping only moves the Fermi level in the static crystal's bands, which is crude at 10²¹ per cm³. Phonon drag and polarons are left out, and whether the crystal can be so doped or so heated isn't calculated.", "The remaining notes are on the crystal's structure and ground state.", "In an intermetallic compound, boride, carbide or silicide of a transition metal, the gap in r²SCAN can be too wide as well as too narrow."], "caution": "Some of these results are doubtful; see the notes after them.", "values": {"net_doping_per_cm3": [1e+18, 1e+19, 1e+20, 1e+21], "seebeck_coefficient_microvolt_per_K": {"300 K": [483, 294, 122, 30], "600 K": [97, 245, 194, 62], "900 K": [58, 85, 193, 99]}, "seebeck_coefficient_with_scattering_by_density_of_states_microvolt_per_K": {"300 K": [413, 225, 79, 5], "600 K": [309, 285, 139, 14], "900 K": [216, 214, 169, 30]}, "conductivity_over_relaxation_time_1e18_per_ohm_m_s": {"300 K": [0.068, 0.67, 6.6, 44], "600 K": [0.64, 0.92, 6.0, 42], "900 K": [3.3, 3.5, 6.2, 39]}, "undoped_seebeck_coefficient_microvolt_per_K": {"300 K": 114, "600 K": 69, "900 K": 55}, "undoped_seebeck_coefficient_with_scattering_by_density_of_states_microvolt_per_K": {"300 K": 585, "600 K": 309, "900 K": 216}, "undoped_conductivity_over_relaxation_time_1e18_per_ohm_m_s": {"300 K": 0.0069, "600 K": 0.63, "900 K": 3.3}, "undoped_carriers_of_each_sign_per_cm3": {"300 K": 6.4e+16, "600 K": 6.6e+18, "900 K": 4.1e+19}, "fermi_level_below_the_valence_band_top_eV": {"300 K": [-0.08, -0.01, 0.08, 0.31], "600 K": [-0.11, -0.08, 0.04, 0.3], "900 K": [-0.09, -0.08, 0.0, 0.27]}, "conductivity_mass_in_electron_masses": {"300 K": [0.42, 0.42, 0.43, 0.64], "600 K": [0.46, 0.46, 0.48, 0.67], "900 K": [0.53, 0.53, 0.54, 0.73]}, "seebeck_mass_in_electron_masses": {"300 K": [0.95, 0.97, 1.0, 0.99], "600 K": [0.99, 0.99, 1.0, 1.1], "900 K": [1.0, 1.0, 1.0, 1.2]}, "highest_power_factor_over_relaxation_time_1e10_W_per_m_K2_s": {"300 K": 9.9, "600 K": 24, "900 K": 40}, "doping_at_that_power_factor_per_cm3": {"300 K": 8e+19, "600 K": 2e+20, "900 K": 5e+20}, "seebeck_coefficient_at_that_power_factor_microvolt_per_K": {"300 K": 138, "600 K": 149, "900 K": 134}, "gap_of_these_bands_eV": 0.37}, "structure": {"cell": {"a": 5.924}, "sites": [["Ti", "4a", 0, 0, 0], ["Fe", "4c", 0.25, 0.25, 0.25], ["Rh", "4d", 0.75, 0.75, 0.75], ["Al", "4b", 0.5, 0.5, 0.5]], "relaxed_in": "r²SCAN", "starting_structure": "a calculated one from the Open Quantum Materials Database"}, "ground_state": {"method": "r²SCAN", "program": "dft", "energy_above_hull_meV_per_atom": 0, "magnetic_order": "none"}, "notes_on_the_results": {"notes": ["The undoped crystal's own electrons and holes change the coefficient by 10 μV/K or more up to 10¹⁹ per cm³ at 600 K and up to 10²⁰ at 900 K, and the second set's often at heavier doping and lower temperature too. Those values hang on the gap, and on giving electrons and holes the same relaxation time. HSE06 gives these bands a gap of 1.28 eV.", "The bands have a gap of 0.37 eV, against a gap of 0.38 eV without spin–orbit coupling.", "Within 0.3 eV of their top, the valence bands have maxima at Γ (one valley, shared by 2 bands) and at Γ (one valley, 0.03 eV lower)."]}, "run_times": {"this_property": ["r²SCAN+SOC single point with band energies, 4 runs (4 atoms, 7×7×7 k-mesh): from 10 s (bands at 35 k-points) to 16 s (bands at 71 k-points) on 4 vCPUs, summing to 54 s.", "BoltzTraP2, band interpolation and Boltzmann transport (4 atoms, 14 bands, 172 irreducible k-points): 33 s on 4 vCPUs (Intel Xeon).", "BoltzTraP2, band interpolation and search for valleys (4 atoms, 14 bands, 172 irreducible k-points): 43 s on 4 vCPUs (Intel Xeon).", "Together these used 8.7 vCPU-minutes."]}}